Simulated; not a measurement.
{"formula": "Ca2Pt4GaAl3", "space_group": "P-4m2", "property": "orbital make-up of the electronic states", "method": {"name": "r²SCAN, with Löwdin's projections of the states", "program": "our DFT code", "known_error": "In our tests on 61 crystals, our DFT code and VASP agreed within 0.05 eV on a centre and 1 point on a share nine times in ten, but another choice of orbitals often changes a share by 10 to 60% of itself, and typically moves a centre by 0.1 eV, or by 0.3 for an early metal's d and 0.7 for a metal's p."}, "notes": ["Our DFT code projects the states on free atoms' orbitals, made orthogonal by Löwdin's method, and our own script averages over energy, so counts and shares are approximate.", "A shell's centre is the mean energy of the middle 80% of its filled states, over all its element's atoms, and its marks are the means around their 10% and 90% points. Its count includes its share of the bonds, so a formally empty shell has one too.", "Energies are from the Fermi level, and states are counted down to −12 eV, or −17 for Ga 4s, Ga 4p and Al 3p. A shell may have gaps between its marks, so its centre is a mean and needn't be a level. Weight in a distant band can pull a mark far out, and the centre too.", "Densities of states are of both spins, and are converged to about 5%, except beside narrow peaks and in dips. Those at the Fermi level are averaged over about 0.1 eV, so beside a steep edge they take in its tail.", "The rest of the states lies in shells that aren't named, such as most elements' outer s, or in no orbital, as between the atoms. Most metals' empty p shells aren't projected on, so their neighbours' counts and shares take in part of that weight.", "The empty d shell of Ca is projected on for the shares, and not for the counts.", "The d shell of Ca is wide enough to take in part of the neighbours' states, so its weight at the Fermi level can be too high.", "These states are calculated without spin–orbit coupling, which would split Pt 5d."], "structure": {"cell": {"a": 4.297, "c": 10.127}, "sites": [["Ca", "2g", 0, 0.5, 0.2475], ["Pt", "1a", 0, 0, 0], ["Pt", "1b", 0.5, 0.5, 0], ["Pt", "2g", 0, 0.5, 0.633], ["Ga", "1c", 0.5, 0.5, 0.5], ["Al", "1d", 0, 0, 0.5], ["Al", "2g", 0, 0.5, 0.875]], "relaxed_in": "r²SCAN", "starting_structure": "a calculated one from the Alexandria database"}, "values": {"filled_shells": {"Pt 5d": {"electrons_per_atom": 9.1, "centre_eV": -3.92, "lower_mark_eV": -5.5, "upper_mark_eV": -2.5}, "Ga 4s": {"electrons_per_atom": 1.2, "centre_eV": -6.89, "lower_mark_eV": -9.4, "upper_mark_eV": -1.7}, "Ga 4p": {"electrons_per_atom": 2.3, "centre_eV": -3.67, "lower_mark_eV": -7.2, "upper_mark_eV": -0.4}, "Al 3p": {"electrons_per_atom": 2.3, "centre_eV": -3.59, "lower_mark_eV": -6.9, "upper_mark_eV": -0.6}}, "states_at_the_fermi_level_per_eV_per_atom": 0.52, "mean_states_per_eV_per_atom_in_ranges_from_the_fermi_level": {"−1.5 to 0 eV": 0.33, "−0.3 to 0 eV": 0.44, "0 to 0.3 eV": 0.55, "0 to 1.5 eV": 0.44}, "shares_at_the_fermi_level_percent": {"Pt 5d": 29, "Al 3p": 27, "Ca 3d": 15, "Ga 4p": 11, "Ga 4s": 1, "the rest": 17}, "states_at_the_fermi_level_per_eV_per_atom_of_its_element": {"Ca 3d": 0.4, "Pt 5d": 0.37, "Ga 4s": 0.047, "Ga 4p": 0.57, "Al 3p": 0.46}}, "ground_state": {"method": "r²SCAN", "program": "our DFT code", "energy_above_hull_meV_per_atom": 13, "magnetic_order": "none"}, "notes_on_the_results": {"notes": ["Within 1.5 eV of the Fermi level the density of states, per eV and atom and averaged over about 0.1 eV, is highest (0.55) at +0.10 eV. Within 1.5 eV of the Fermi level it is lowest (0.26) at the lower end of that range."]}, "run_times": {"this_property": ["Our DFT code, r²SCAN single point with density of states, 2 runs (10 atoms, 256 k-points, 1,575-point k-mesh for the density of states): 22 to 28 s each on 16 vCPUs (AMD EPYC).", "Of these, the runs added for the analysis of the shells (methods run: r²SCAN) used 5.9 vCPU-minutes.", "Of these, the runs added for the analysis of the Fermi level (methods run: r²SCAN) used 7.5 vCPU-minutes.", "A calculation may also rest on runs that weren't added for it."]}}